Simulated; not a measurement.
{"formula": "BaAu2O4", "space_group": "I4_1/a", "property": "point defect", "of": {"defect": "Ba on Au's site"}, "method": {"name": "r²SCAN supercell at one k-point, searched from several starting structures in PBEsol, relaxed in VASP, given its energies by single points in our DFT code, corrected for its size, and set against HSE06's band edges", "program": "VASP 6.6.1 for the supercells' structures, with our DFT code for their energies, our DFT code for the band edges and the permittivity, and pydefect 0.10.1 for the correction", "known_error": "This sort of defect wasn't checked systematically, but donors' levels deeper than 0.1 eV were 0.4 eV from measured ones on average, and anion vacancies' 0.6 eV; formation energies were 0.5 eV off for Schottky and Frenkel pairs, nearly all in halides, and a like calculation of neutral oxygen vacancies was 0.8 eV off. All those tests but the oxygen vacancies' had VASP's energies for the supercells, and not our DFT code's. The cells weren't relaxed again in our DFT code, which would usually change the energies only slightly."}, "notes": ["Charges from +1 to −1 were calculated, in a supercell of 70 atoms whose images lie 10.3 Å apart. There, at one mean-value k-point, away from Γ, VASP relaxed seven defect structures with PBEsol, and then, with r²SCAN, the best at each charge that the defect held. A relaxation stops, often at its first step in the second functional, once it is predicted to gain under 4 meV more in the first or 8 meV in the second, and that gain is counted. One that runs out of steps may have up to 50 meV left. The size correction (after Kumagai and Oba) uses a static permittivity of 9.5 to 11.4 by axis.", "The remaining notes are on the crystal's structure and ground state.", "In our tests on compounds of Rh, Ir, Pd, Pt or Au with oxygen or a halogen, the gap in r²SCAN was typically 30 to 50% narrower than HSE06's, which may itself be too wide."], "caution": "Some of these results are doubtful; see the notes after them.", "values": {"host_band_gap_eV": 3.1, "stable_charges": null, "transition_levels": [{"charges": "0/-1", "above_valence_band_eV": null, "below_conduction_band_eV": null}], "formation_energy_with_fermi_level_at_valence_band_top_eV": {"0": null, "-1": 3.76}, "formation_energy_with_fermi_level_in_mid_gap_eV": 2.21, "growth_for_these_energies": {"chemical_potentials_from_elements_at_0_K_eV": {"Ba": -4.96, "Au": 0.0}, "in_equilibrium_with": ["elemental Au", "solid Ba₂AuO₃ (structure by analogy)"]}, "unpaired_electrons": {"0": 1, "-1": 0}}, "structure": {"origin_choice": 2, "cell": {"a": 6.472, "c": 10.27}, "sites": [["Ba", "4a", 0, 0.25, 0.125], ["Au", "8d", 0, 0, 0.5], ["O", "16f", 0.1491, 0.0153, 0.3291]], "relaxed_in": "r²SCAN", "starting_structure": "a measured one from the Crystallography Open Database"}, "ground_state": {"method": "r²SCAN", "program": "our DFT code", "energy_above_hull_meV_per_atom": 0, "magnetic_order": "none"}, "notes_on_the_results": {"notes": ["Aligned by the mean electrostatic potential, HSE06's valence-band top lies 0.89 eV below r²SCAN's, and its conduction-band bottom 0.41 eV above r²SCAN's, whose gap is 1.79 eV with the supercell's settings. These values leave out spin–orbit coupling, which narrows the ground state's gap by 0.09 eV. Unless it is said below, a deep level stays put while those edges move, so its depth changes by that edge's shift.", "The formation energies and levels are from single points in our DFT code with r²SCAN, at the same k-point, on the structures that VASP relaxed: the perfect cell's and the defect's at charges of +1, 0 and −1, and also as the trapped hole distorts it. The elements' energies are our DFT code's too, as the chemical potentials are. The structures, the spins, the orbitals that decide which states count and the relaxation that follows a capture are VASP's. So are r²SCAN's own gap and band edges above.", "At a charge of −1, it has 5 O at 2.48 to 2.95 Å, where Au had 4 O at 2.01 Å. At a charge of 0, with one unpaired electron and 69% of the atoms' spin on four O, it has 4 O at 2.44 to 2.49 Å, where Au had 4 O at 2.01 Å.", "By these energies the crystal can't form from O₂ at 1000 K and 1 bar (−1.10 eV for O), so the growth that needs the least of that gas is taken, whether or not it is the best.", "The following capture's numbers are only for information, and aren't settled, since the energy of one of its two charges isn't. At a charge of 0 the defect can capture an electron from the conduction-band bottom, which frees 1.77 eV. The atoms then move, by 1.6 amu^½ Å in mass-weighted distance, and give 0.22 eV to phonons, so the emission peaks at 1.54 eV. Of that relaxation, 0.12 eV is the correction for the cell's size, mostly for the ions' polarisation beyond it. The motion and its forces are only those within the cell. By the forces that set off that motion, the phonons' mean energy is 46 meV. That makes the band 0.24 eV wide at half its height in the cold, and 0.28 eV at 300 K. The classical barrier to capture and the Huang–Rhys factor are too sensitive to the small forces that were left on the initial structure to be given. Any error in HSE06's gap passes into these energies. Stiff modes rule the phonons' mean energy, so a Huang–Rhys factor made from it would be a lower bound. The electron is taken from its band's edge, though by this method it first traps itself in this crystal, by perhaps 0.21 eV, which would lower the zero-phonon line by as much. In our tests in GaN, this method's emission peaks were 0.15 to 0.9 eV too low.", "This method gives each carrier all of its band edge's move from r²SCAN to HSE06, or none of it, though a carrier may really take a part. Carriers that several atoms near the defect share are given none, which may leave the calculated state too low at a charge of 0. Carriers in a wide orbital are given all of it, which raises the calculated state by 1.8 eV at a charge of +1, and may be too much. So the energy at a charge of +1 or 0 turns on that, and isn't settled. That leaves the list of stable charges and the level (0/−1) unsettled.", "These numbers aren't settled, and are only for information. The charges that came out stable are 0 and −1. With the Fermi level at the valence-band top, the formation energy came out at 3.42 eV at a charge of +1 and 2.42 eV at 0. Counted from the valence-band top, the runs put the level (0/−1) at 1.33 eV.", "The supercell's shape and volume were held, and the strain around this Ba reaches its images, so the formation energies may be too high or too low.", "Only the nearest neighbours are listed, so longer bonds may be left out. HSE06 often makes so wide a gap too narrow, by a few tenths of an eV or, in the widest, by over 2 eV, so levels may lie further from one edge or both than is given, and one just inside the true gap may be missed. The edges' error also passes into the formation energies of charged states, and of those with a shallow or localised carrier."]}, "run_times": {"this_property": ["Our DFT code, r²SCAN single point, 6 runs: from 10 s (14 atoms, 4×4×4 k-mesh) to 2.4 min (70 atoms, 1 k-point, spin-polarised) on 4 vCPUs, summing to 6.0 min.", "Our DFT code, HSE06 single point with band energies (14 atoms, 4×4×4 k-mesh, bands at 2 k-points): 59 s on 16 vCPUs (AMD EPYC).", "Our DFT code, r²SCAN single point with band energies, 2 runs (14 atoms, 5×5×5 k-mesh): 13 s (bands at 4 k-points) and 62 s (bands at 15 k-points) on 4 vCPUs.", "Our DFT code, r²SCAN DFPT Γ-point phonons, permittivity and Born charges with their ground state (14 atoms, 75 k-points, further k-points of its own for the field's response): 1.7 min on 4 vCPUs (Intel Xeon Platinum 8375C).", "pydefect, finite-size charge corrections, 17 runs: 2 to 4 s each on 4 vCPUs (AMD EPYC), summing to 41 s.", "Its runs, timed or not, include those on the perfect crystal, and any on an element, but not those behind its hull of competing phases."]}}